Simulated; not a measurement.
{"formula": "AsPO4", "space_group": "Pnma", "property": "Bader charges", "method": {"name": "r²SCAN+rVV10, with Bader's analysis of the density", "program": "our DFT code", "known_error": "In our tests on over 100 crystals, our DFT code's and VASP's mean charges of an element differed by 0.01 e in the median, and by about 0.3 e at most, in perchlorates, where our DFT code's match a calculation with all the electrons."}, "notes": ["Sites are numbered by element in the order of the structure's list, and are given only where an element's atoms differ by 0.05 e or more.", "A Bader charge is not an oxidation state: in a salt it's usually smaller, and in an alloy it also counts how the atoms share the space.", "Our own script averages the atoms' charges, and gives any maximum of the density on a bond between two like atoms of a non-metal or metalloid to those atoms.", "The remaining notes are on the crystal's structure and ground state.", "The gap in r²SCAN+rVV10 is typically 20 to 30% too narrow, by our tests."], "values": {"mean_charges_e": {"As": 1.95, "P": 3.87, "O": -1.46}, "charges_of_unlike_sites_e": {"O1": -1.44, "O2": -1.53, "O3": -1.43}, "mean_basin_volumes_Å3": {"As": 14.9, "P": 2.8, "O": 14.2}}, "structure": {"cell": {"a": 8.301, "b": 5.04, "c": 7.107}, "sites": [["As", "4c", 0.2495, 0.25, 0.1998], ["P", "4c", 0.0781, 0.25, 0.819], ["O", "4c", 0.2333, 0.25, 0.9457], ["O", "4c", 0.4208, 0.25, 0.5826], ["O", "8d", 0.0971, 0.0043, 0.6863]], "relaxed_in": "r²SCAN+rVV10", "starting_structure": "a measured one from the Crystallography Open Database"}, "ground_state": {"method": "r²SCAN+rVV10", "program": "our DFT code", "energy_above_hull_meV_per_atom": 0, "magnetic_order": "none"}, "notes_on_the_results": {"notes": ["The remaining notes are on the crystal's structure and ground state.", "An estimate puts this formula's other structure higher. It rests on a stored DFT result in VASP's r²SCAN+D4, shifted by a fit to the scale of our DFT code's r²SCAN+rVV10. Only the shift depends on a structure that a learned potential relaxed."]}, "run_times": {"this_property": ["Our DFT code, r²SCAN+rVV10 single point with Bader charges (24 atoms, 144 k-points): 16 s on 16 vCPUs (Intel Xeon)."]}}